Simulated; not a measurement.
{"what": "Modifying a surface, as before an etch: added HF, on bare amorphous InGaZnO₄", "coverage": "7 HF molecules in the cell, which is 6.0 per nm²", "series": "The coverage changes, through 1, 2, 4, 7, 9 and 14 in the cell.", "method": "Plane-wave PAW DFT in our DFT code, with a smooth cutoff centred on 570 eV, a Γ-centred 2×2 mesh, a dipole correction, and Gaussian smearing of 0.02 eV, extrapolated to zero. Slabs and gases were relaxed in r²SCAN+rVV10. RPBE, rev-vdW-DF2 and HSE06 are single points on the r²SCAN+rVV10 structures and lattice, and of those only rev-vdW-DF2 has dispersion. The cell keeps the untreated lattice, so a modified layer can be strained. Energies have no zero-point, thermal or spin–orbit terms, and none is a barrier. Each slab's energy had a search for lower electronic states, spin-polarised ones included (a lighter one in HSE06). Each gas is the lowest of a few shapes, in each functional's own lowest spin, which needn't be the measured ground state.", "starting_surface": "Ga₁₂In₁₂Zn₁₂H₆O₅₁, over 116.4 Å². The slab was cut from a glass that the learned potential PET-MAD-S 1.6 quenched from the melt, and that r²SCAN+rVV10 relaxed to zero stress. Its lower part is held, and carries three split water molecules. That potential placed the water, and annealed the slab, and r²SCAN+rVV10 then chose among several forms. This is one patch of 1.2 nm² of one glass, whose sites differ from each other and from other patches'.", "search": "Basin hopping with short anneals, on the learned potentials PET-MAD-XS and PET-MAD-S (1.6), which have no spin, tried 10,129 structures, with the added atoms on the surface, in its bonds and beneath it. From the lowest, 400 more were tried on another learned potential. The lowest structures at a neighbouring coverage (after a further search) and with other added elements were also tried here, first on a learned potential. The surface's own atoms could move, but none was added or lost. A structure didn't count if a molecule had come off (but for a hydride that hydrogen bonds hold), if two like added atoms had bonded, if one lay among the held atoms, or if it stood over 6 Å above the starting top. DFT calculated 21 of them and relaxed 17, with PET-MAD-S choosing the optimiser's steps. The lowest in this cell needn't be the real surface's form, nor one that it can reach.", "known_errors": "This surface's values haven't been checked against measurements. On elemental metals, r²SCAN+rVV10 overbound 14 measured adatoms by a mean 12% of their bonds (0.41 eV), and RPBE erred by 5%. Against nine measured enthalpies of reactions among main-group gases, the bare electronic energies were off by a mean 2% (0.16 eV) in r²SCAN+rVV10, 8% in RPBE, 5% in rev-vdW-DF2 and 2% in HSE06. Against four of tungsten's fluorides, which also lack spin–orbit coupling, r²SCAN+rVV10 overbound by a mean 7% (0.9 eV). Removal energies haven't been checked against measurements, and aren't etch rates. They can jump by several eV between coverages, with how well the hole heals. Of about 1,600 whose remaining atoms another calculation also reached, a fifth were over 10% lower with the rest in its lowest known form. RPBE's removal energies can be far below the others'. In one test each on Si, TiN and HfO₂, relaxing the slabs in RPBE at its own volume raised them by 1, 5 and 19% (up to 0.65 eV), which closed under a fifth of that difference. A second search, twice as hard and from another seed, ended over 0.05 eV a cell above or below the first in 3 of 78 plain overlayers, and in 33 of 76 rebuilt layers. Those 33 differed by a median 3% of the mean reaction energy (0.04 eV), and four by over 10%. On the same structures and one k-point, VASP differed from our DFT code by a mean 0.7% in both 173 reaction energies (0.01 eV) and 100 removal energies (0.03 eV). Lower structures can still have been missed. A rebuilt layer's shift of levels depends on the structure that its search ended in, which all the methods share. In 76 such layers a second search moved it by a mean 22% (0.24 eV) in r²SCAN+rVV10, and by up to 2 eV, with a change of sign. It moved 78 plain overlayers' shifts by a mean 4%, and seven of those by 0.05 to 0.5 eV.", "lowest_structure_in_r²SCAN+rVV10": "Back bonds broken in the cell: 6. Added atoms that lie beneath a neighbour, other than H on N, O or a halogen: 2. Atoms other than H, N, O, S and halogens that lie over 1.2 Å from the starting places that they best match: 2 Zn (up to 2.0 Å). Still whole: 0 of the 7 HF. New bonds among the surface's own atoms: 3 Zn–O.", "reaction_energies_eV (negative is downhill)": [{"reaction": "HF(g) → HF(surface, split or whole)", "mean_from_the_starting_surface": {"r²SCAN+rVV10": -1.78, "RPBE": -1.06, "rev-vdW-DF2": -1.47, "HSE06": -1.47}, "methods_on_its_sign": "they agree", "mean_from_4_to_7_in_the_cell": {"r²SCAN+rVV10": -1.47, "RPBE": -0.71, "rev-vdW-DF2": -1.12, "HSE06": -1.16}}], "taking_off_an_atom": {"about": "The energy to take one atom of the surface into the gas, alone or with ligands from within 5 Å. PET-MAD-S ranked up to 12 unlike atoms that have enough within that reach, mostly with only their own and the nearest others, and DFT relaxed what the easiest of those left behind. That had no further search, so each value is an upper bound on its reaction's energy in this cell. A lone atom was taken from a modified site. Bonds and moves are net changes, since a like atom can drop into the hole. Only these products were tried.", "from_this_surface": [{"leaves_as": "InF₃(g)", "its_unpaired_electrons_in_r²SCAN+rVV10": 0, "energy_eV": {"r²SCAN+rVV10": 4.99, "RPBE": 2.52, "rev-vdW-DF2": 3.96, "HSE06": 3.83}, "methods_on_the_sign": "they agree", "bonds_cut": {"In–O": 3, "In–F": 1, "Zn–F": 2}, "its_ligands": "It had 3 of its 3 ligands already.", "atoms_tried": 1, "largest_move_of_the_rest_Å": 2.19}, {"leaves_as": "GaF₃(g)", "its_unpaired_electrons_in_r²SCAN+rVV10": 0, "energy_eV": {"r²SCAN+rVV10": 4.76, "RPBE": 2.61, "rev-vdW-DF2": 3.84, "HSE06": 3.95}, "methods_on_the_sign": "they agree", "bonds_cut": {"In–F": 2, "Zn–F": 1, "Ga–O": 4, "Ga–F": 2}, "net_bonds_gained_by_the_rest": {"Zn–O": 1, "Ga–F": 1, "Ga–O": 1}, "its_ligands": "It had 1 of its 3 ligands, and took 2 from other atoms.", "atoms_tried": 5, "largest_move_of_the_rest_Å": 3.07}, {"leaves_as": "ZnF₂(g)", "its_unpaired_electrons_in_r²SCAN+rVV10": 0, "energy_eV": {"r²SCAN+rVV10": 4.33, "RPBE": 2.78, "rev-vdW-DF2": 3.55, "HSE06": 3.81}, "methods_on_the_sign": "they agree", "bonds_cut": {"In–F": 3, "Zn–F": 2, "Zn–O": 4}, "net_bonds_gained_by_the_rest": {"In–F": 1, "Zn–O": 2, "In–O": 1, "Zn–F": -1}, "its_ligands": "It had none of its 2 ligands, and took 2 from other atoms.", "atoms_tried": 4, "largest_move_of_the_rest_Å": 3.27}, {"leaves_as": "H₂O(g)", "its_unpaired_electrons_in_r²SCAN+rVV10": 0, "energy_eV": {"r²SCAN+rVV10": 1.56, "RPBE": 0.94, "rev-vdW-DF2": 1.3, "HSE06": 1.39}, "methods_on_the_sign": "they agree", "bonds_cut": {"In–O": 1, "Ga–O": 1, "O–H": 1}, "net_bonds_gained_by_the_rest": {"Ga–F": 1, "Ga–O": 1}, "its_ligands": "It had 1 of its 2 ligands, and took 1 from other atoms.", "atoms_tried": 12, "largest_move_of_the_rest_Å": 2.66}]}, "the_modified_layer": {"about": "All in r²SCAN+rVV10, as means over each group. For the surface's own atoms, two numbers are the values before and after the modification. Bonds are judged by distance. A back bond joins two of the starting surface's atoms, other than H and terminal groups, and counts as broken once it's 25% longer or another atom has gone into it. ICOHP (more negative for a stronger covalent bond, and not a bond energy) and the bond order ICOBI come from our DFT code's own, still provisional projection, and compare only between bonds of the same elements. Bader's charges are left out where their basins are in doubt. Löwdin's depend on the projection, and show only trends.", "added_atoms": [{"atoms": "2 F, bonded to 1 In and 1 Zn", "height_over_those_Å": 0.98, "Bader_charge_e": -0.77, "Löwdin_charge_e": -0.61, "F–In": {"length_Å": 2.099, "ICOHP_eV": -4.03, "ICOBI": 0.39}, "F–Zn": {"length_Å": 2.096, "ICOHP_eV": -1.02, "ICOBI": 0.12}}, {"atoms": "1 F, bonded to 2 In, with at least one of those over 0.6 Å above it", "height_over_those_Å": -0.3, "Bader_charge_e": -0.81, "Löwdin_charge_e": -0.51, "F–In": {"length_Å": 2.246, "ICOHP_eV": -2.6, "ICOBI": 0.26}}, {"atoms": "1 F, bonded to 2 In and 1 Zn, with at least one of those over 0.6 Å above it", "height_over_those_Å": 0.06, "Bader_charge_e": -0.79, "Löwdin_charge_e": -0.56, "F–In": {"length_Å": 2.275, "range_Å": [2.18, 2.37], "ICOHP_eV": -2.59, "ICOBI": 0.24}, "F–Zn": {"length_Å": 2.184, "ICOHP_eV": -0.68, "ICOBI": 0.08}}, {"atoms": "1 F, bonded to 2 Ga", "height_over_those_Å": 0.68, "Bader_charge_e": -0.77, "Löwdin_charge_e": -0.46, "F–Ga": {"length_Å": 1.96, "range_Å": [1.88, 2.04], "ICOHP_eV": -4.15, "ICOBI": 0.37}}, {"atoms": "1 F, bonded to 1 Ga and 1 Zn", "height_over_those_Å": 0.71, "Bader_charge_e": -0.77, "Löwdin_charge_e": -0.56, "F–Zn": {"length_Å": 1.973, "ICOHP_eV": -1.34, "ICOBI": 0.14}, "F–Ga": {"length_Å": 1.871, "ICOHP_eV": -5.41, "ICOBI": 0.45}}, {"atoms": "1 F, bonded to 1 Ga", "height_over_those_Å": 1.01, "Bader_charge_e": -0.8, "Löwdin_charge_e": -0.56, "F–Ga": {"length_Å": 1.856, "ICOHP_eV": -5.69, "ICOBI": 0.49}}, {"atoms": "7 H, bonded to 1 O", "height_over_those_Å": 0.56, "Bader_charge_e": 0.61, "Löwdin_charge_e": 0.42, "H–O": {"length_Å": 0.972, "range_Å": [0.96, 1.01], "ICOHP_eV": -9.22, "ICOBI": 0.77}}], "lowest_and_highest_added_atom_over_the_starting_top_Å": [-2.92, 0.77], "mean_distance_to_the_nearest_like_added_atom_Å": {"H": 3.27, "F": 3.04}, "the_surface's_atoms": [{"atoms": "2 Ga, bonded to 1 F of the added atoms", "rise_Å": 0.16, "Bader_charge_e": [1.9, 2.0], "change_of_Löwdin_charge_e": 0.01, "back_bonds_an_atom": {"before": 4.0, "kept": 4.0}, "kept_back_bonds": {"to": "O", "length_Å": [1.866, 1.92], "ICOHP_eV": [-5.79, -5.05], "ICOBI": [0.639, 0.527]}}, {"atoms": "1 Ga, bonded to 2 F of the added atoms", "rise_Å": 0.04, "Bader_charge_e": [1.96, 2.06], "change_of_Löwdin_charge_e": 0.06, "back_bonds_an_atom": {"before": 4.0, "kept": 3.0, "broken": 1.0}, "kept_back_bonds": {"to": "O", "length_Å": [1.847, 1.895], "ICOHP_eV": [-6.03, -5.5], "ICOBI": [0.628, 0.552]}}, {"atoms": "3 In, bonded to 1 F of the added atoms", "rise_Å": -0.08, "Bader_charge_e": [1.93, 2.0], "change_of_Löwdin_charge_e": 0.05, "back_bonds_an_atom": {"before": 4.7, "kept": 4.3, "broken": 0.3}, "kept_back_bonds": {"to": "O", "length_Å": [2.134, 2.139], "ICOHP_eV": [-4.11, -4.02], "ICOBI": [0.501, 0.471]}}, {"atoms": "1 In, bonded to 3 F of the added atoms", "rise_Å": 0.0, "Bader_charge_e": [1.84, 2.08], "change_of_Löwdin_charge_e": 0.09, "back_bonds_an_atom": {"before": 4.0, "kept": 3.0, "broken": 1.0}, "kept_back_bonds": {"to": "O", "length_Å": [2.018, 2.134], "ICOHP_eV": [-5.12, -3.83], "ICOBI": [0.681, 0.443]}}, {"atoms": "6 O, bonded to 1 H of the added atoms", "rise_Å": 0.04, "Bader_charge_e": [-1.24, -1.25], "change_of_Löwdin_charge_e": 0.12, "back_bonds_an_atom": {"before": 2.5, "kept": 2.0, "broken": 0.5}, "kept_back_bonds": {"to": "Ga, In, Zn", "length_Å": [1.913, 1.996], "ICOHP_eV": [-5.5, -4.22], "ICOBI": [0.664, 0.46]}}, {"atoms": "1 lifted O, bonded to 1 H of the added atoms", "rise_Å": 1.8, "Bader_charge_e": [-1.27, -1.23], "change_of_Löwdin_charge_e": -0.09, "back_bonds_an_atom": {"before": 3.0, "kept": 1.0, "broken": 2.0, "new": {"Zn": 1.0}}, "kept_back_bonds": {"to": "Zn", "length_Å": [1.866, 1.891], "ICOHP_eV": [-2.26, -2.5], "ICOBI": [0.307, 0.305]}}, {"atoms": "1 Zn, bonded to 1 F of the added atoms", "rise_Å": 0.07, "Bader_charge_e": [1.28, 1.38], "change_of_Löwdin_charge_e": 0.04, "back_bonds_an_atom": {"before": 4.0, "kept": 4.0}, "kept_back_bonds": {"to": "O", "length_Å": [1.988, 2.018], "ICOHP_eV": [-1.81, -1.59], "ICOBI": [0.239, 0.196]}}, {"atoms": "1 Zn, bonded to 3 F of the added atoms", "rise_Å": 1.01, "Bader_charge_e": [1.28, 1.43], "change_of_Löwdin_charge_e": 0.04, "back_bonds_an_atom": {"before": 3.0, "kept": 1.0, "broken": 2.0, "new": {"O": 1.0}}, "kept_back_bonds": {"to": "O", "length_Å": [1.866, 1.891], "ICOHP_eV": [-2.26, -2.5], "ICOBI": [0.307, 0.305]}}], "broken_back_bonds_in_the_cell": 6}, "levels_eV": {"about": "The edges are the highest filled and lowest empty levels on the mesh, from the vacuum over the top face. The whole slab's are often states of its untreated back, so the upper half's take only levels with a third or more of their weight above about the starting slab's middle, and can jump by 1 eV or more as a level crosses that share. They are a thin slab's, which may be surface states, and aren't the bulk's ionisation energy or electron affinity.", "edges": {"r²SCAN+rVV10": {"before": {"whole_slab": [-7.22, -5.3], "upper_half": [-7.22, -5.3]}, "after": {"whole_slab": [-6.65, -4.38], "upper_half": [-6.65, -4.38]}}, "HSE06": {"before": {"whole_slab": [-8.01, -4.99], "upper_half": [-8.01, -4.99]}, "after": {"whole_slab": [-7.53, -4.08], "upper_half": [-7.53, -4.08]}}}, "rise_of_the_vacuum_level_over_the_held_atoms'_potential": {"r²SCAN+rVV10": -0.83, "RPBE": -0.77, "rev-vdW-DF2": -0.8, "HSE06": -0.83}}, "other_structures": {"others_that_r²SCAN+rVV10_relaxed_to_within_0.01_to_0.2_eV_a_cell": 7, "some_with_other_sites_or_bonds (which needn't be the next lowest)": [{"r²SCAN+rVV10_energy_above_this_one_eV_a_cell": 0.1, "added_atoms": "7 H bonded to 1 O; 2 F bonded to 1 In and 1 Zn; 2 F bonded to 2 Ga; 1 F bonded to 1 Ga and 1 Zn; 1 F bonded to 2 In and 1 Zn, with at least one of those over 0.6 Å above it; 1 F bonded to 2 Zn. Broken bonds of the surface's own: 5. New ones: 2."}, {"r²SCAN+rVV10_energy_above_this_one_eV_a_cell": 0.12, "added_atoms": "7 H bonded to 1 O; 2 F bonded to 1 Ga; 2 F bonded to 2 Zn; 1 F bonded to 1 Ga and 1 In; 1 F bonded to 1 Ga and 1 In, with at least one of those over 0.6 Å above it; 1 F bonded to 1 In and 1 Zn. Broken bonds of the surface's own: 13. New ones: 10."}, {"r²SCAN+rVV10_energy_above_this_one_eV_a_cell": 2.33, "added_atoms": "6 H bonded to 1 O; 2 F bonded to 1 Ga; 2 F bonded to 1 In; 1 F bonded to 1 H and 1 Zn; 1 F bonded to 1 In and 1 Zn; 1 F bonded to 2 Zn; 1 H bonded to 1 F. Broken bonds of the surface's own: 0."}]}, "structure": {"about": "Relaxed in r²SCAN+rVV10, in Cartesian Å, and without its 47 deepest atoms.", "cell": [[10.829, 0.0, 0.0], [0.318, 10.751, 0.0], [0.0, 0.0, 31.0]], "added": ["H 9.31 10.27 14.13", "H 6.44 7.57 13.83", "F 0.25 1.96 13.74", "H 0.13 4.18 13.72", "F 4.93 9.06 12.78", "H 3.46 4.48 12.52", "F 8.80 3.02 12.46", "H 3.21 8.82 12.45", "F 7.02 5.27 12.31", "F 2.63 0.86 12.22", "H 5.33 0.35 11.87", "H 1.80 7.36 11.28", "F 8.51 1.07 10.56", "F 1.27 3.97 10.43"], "others": ["O 7.16 7.86 13.26", "O 9.29 10.37 13.17", "O 0.76 4.49 13.05", "O 9.95 7.08 12.93", "Zn 9.62 1.23 12.43", "O 3.52 3.56 12.25", "In 1.57 2.66 12.24", "Ga 8.25 6.69 12.18", "Zn 9.82 8.85 12.14", "Ga 10.86 5.80 11.93", "Ga 6.48 8.95 11.77", "O 2.59 8.71 11.70", "O 6.16 0.06 11.47", "O 0.30 1.40 11.17", "O 9.23 5.39 11.13", "Zn 1.69 10.39 11.08", "Ga 7.97 3.97 11.07", "O 1.43 6.47 10.97", "O 8.09 8.13 10.96", "O 6.38 3.07 10.89", "O 10.89 9.32 10.70", "Ga 4.57 3.38 10.69", "Zn 3.87 8.67 10.23", "O 5.70 8.30 10.20", "O 4.26 1.78 9.85", "In 6.52 1.29 9.70", "O 4.21 4.74 9.55", "O 8.82 3.42 9.40", "In 10.34 2.00 9.37", "O 2.77 10.29 9.36", "In 2.29 5.56 9.23", "O 7.18 5.72 9.23", "Ga 7.11 7.61 9.20", "Ga 10.25 9.22 9.04", "O 3.23 7.41 8.86", "Ga 2.88 1.24 8.75", "Ga 8.71 5.03 8.46", "O 9.89 0.20 8.42", "O 1.36 2.26 8.34", "O 8.79 8.23 8.32", "Zn 5.71 4.59 8.29", "O 10.46 5.48 8.19", "O 6.56 0.08 8.04", "Zn 2.42 8.98 7.97", "O 6.47 2.80 7.96", "O 0.59 8.47 7.83"]}, "second_code": {"method": "r²SCAN+rVV10 single points on the same structures, in our DFT code and in VASP (600 eV), in eV. Both use one k-point, so they compare the codes and aren't converged values.", "HF(g) → HF(surface, split or whole)": {"our DFT code": -1.79, "VASP": -1.78}, "taking off InF₃(g)": {"our DFT code": 4.98, "VASP": 4.94}}, "run_times": ["r²SCAN+rVV10 relaxation of the starting surface in our DFT code, with other functionals' single points (93 atoms): 1,005 s on 16 vCPUs (Intel Xeon).", "r²SCAN+rVV10 relaxations of a gas in our DFT code, with other functionals' single points, 5 runs (2 to 4 atoms): 88 to 1,851 s each on 8 vCPUs (AMD EPYC, Intel Xeon).", "relaxations with the treatment undone, on the learned potential PET-MAD-S (1.6): 67 s on 16 vCPUs (Intel Xeon).", "HSE06 single points in our DFT code, from r²SCAN+rVV10's states (93 atoms): 36 s on one H200.", "basin hopping on the learned potentials PET-MAD-XS and PET-MAD-S (1.6), 4 runs (107 atoms): 1,993 to 3,563 s each on 16 vCPUs (AMD EPYC).", "relaxations with a learned potential, and not DFT, 6 runs (107 atoms): 2 to 37 s each on one shared H100.", "r²SCAN+rVV10 relaxations of a coverage's candidates in our DFT code, with other functionals' single points, 2 runs (107 atoms): 404 to 3,646 s each on 16 vCPUs (AMD EPYC, Intel Xeon).", "r²SCAN+rVV10 relaxations of the surfaces that products leave behind, in our DFT code, with other functionals' single points (104 atoms): 4,281 s on 16 vCPUs (Intel Xeon 6975P-C).", "HSE06 single points in our DFT code, from r²SCAN+rVV10's states (107 atoms): 4,220 s on 32 vCPUs (AMD EPYC).", "single point with r²SCAN+rVV10 in our DFT code, 3 runs (93 to 107 atoms): 71 to 122 s each on 16 vCPUs (Intel Xeon, Intel Xeon Platinum 8488C)."]}